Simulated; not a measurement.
{"formula": "TeSe2", "space_group": "R-3m", "property": "refractive index and optical absorption", "method": {"name": "r²SCAN+rVV10 by independent particles, moved to HSE06's gap, without excitons, local fields, phonons or spin–orbit coupling", "program": "dft", "known_error": "In our tests on 54 crystals with direct gaps over 1.2 eV, it missed the refractive index measured below the gap by 3% on average, while Abbe numbers were about a quarter too high, and absorption near the edge was often only half the measured."}, "notes": ["Local fields would lower the index and the absorption most for light polarised perpendicular to its layers. In our tests on four layered semiconductors, that index less the one within the layers was 0.2 to 0.6 too high, so a large birefringence may be half the real one, and a small one many times too small or of the wrong sign. If p, d or f levels of Te form a band edge, spin–orbit coupling mixes them, which can brighten a weak or forbidden transition, though not one that parity forbids, and can shrink the spread between polarisations.", "Coordinates of k are in the reciprocal axes of the conventional cell.", "The remaining notes are on the crystal's structure and ground state.", "The ground state's two gaps alone don't show whether spin–orbit coupling has inverted the bands.", "With spin–orbit coupling a gap in r²SCAN+rVV10 is usually too narrow, unless the bands are inverted, so it needn't be nearer the real one than the gap without."], "caution": "Some of these results are doubtful; see the notes after them.", "structure": {"cell": {"a": 3.937, "c": 18.793}, "sites": [["Te", "3a", 0, 0, 0], ["Se", "6c", 0, 0, 0.2448]], "relaxed_in": "r²SCAN+rVV10", "starting_structure": "a calculated one from the Alexandria database"}, "values": {"refractive_index_at_long_wavelengths": 4.66, "electronic_permittivity": 21.7, "refractive_index_at_589_nm": 5.54, "refractive_index_at_589_nm_by_polarisation": {"across c": 5.72, "along c": 5.38}, "birefringence_at_long_wavelengths": 0.475, "birefringence_at_589_nm": 0.339, "abbe_number": null, "onset_of_direct_absorption_at_1_per_μm_eV": 0.85, "onset_above_band_gap_eV": 0.44, "onset_of_direct_absorption_at_10_per_μm_eV": 1.24, "direct_absorption_at_589_nm_per_μm": 45, "efficiency_of_an_ideal_solar_cell_0.5_μm_thick_by_direct_absorption_percent": 8.6}, "ground_state": {"method": "r²SCAN+rVV10", "program": "dft", "energy_above_hull_meV_per_atom": 18, "magnetic_order": "none"}, "notes_on_the_results": {"notes": ["Every transition is moved up by 0.19 eV, which makes the least direct gap 0.43 eV, as in HSE06. That is also its band gap, to within 0.02 eV.", "The transition across r²SCAN+rVV10's least direct gap, at the zone-boundary point k = (0, 0, 1.5), is weak: its Kane energy 2|p|²/m is 0.93 eV, as a mean over polarisations (0.00 across c and 2.8 along c). The first transition at that point whose mean Kane energy is 1 eV or more lies 1.02 eV higher.", "Direct absorption that is under 1 per μm, but can still matter in a thick piece, begins at the least direct gap of 0.43 eV.", "Some polarisation reaches 1 per μm at 0.47 eV, and at 0.94 eV all of them do, a spread of 0.47 eV. By axis, it is first reached at 0.94 eV across c and 0.47 eV along c.", "Up to 7 eV, the mean ε₂, smoothed, has peaks of 38 at 2.7 eV, 34 at 3.4 eV and 4.0 at 6.4 eV.", "Light of 589 nm lies above the direct gap, so the index there is the real part of a complex one, which we haven't tested and which can change fast with the wavelength. The mean index rises by 0.3899 from 656 to 486 nm, for an Abbe number of 11.6, which doesn't count, since the crystal absorbs at or near those wavelengths.", "Sunlight (AM1.5G) offers 66.9 mA/cm² above the band gap of 0.41 eV, of which a film 500 nm thick on a mirror, with no reflection at its front, absorbs 58.1. With only the radiative loss of a perfect absorber with that gap, a film's efficiency would be 8.6%.", "Spin–orbit coupling, which is left out, narrows the least direct gap by 0.17 eV, and may move the onsets by as much. A solar cell's efficiency could be far from this one.", "Spin–orbit coupling may invert these bands, which would make this spectrum's edge false.", "The onsets share the error of HSE06's gap. In our tests on 27 semiconductors to which it gave under 1 eV, HSE06 missed the measured gap by 0.2 eV on average.", "The remaining notes are on the crystal's structure and ground state.", "The crystal lies 18 meV per atom above another structure of this formula, one from the Materials Project in space group C2, whose strongest bonds, judged by their lengths, form chains.", "In r²SCAN+rVV10, a gap as narrow as this crystal's is often half the real one, or less."]}, "run_times": {"this_property": ["HSE06 single point with band energies, 2 runs (3 atoms, 196 k-points, bands at 3 k-points): 23 to 27 s each on 16 vCPUs (AMD EPYC).", "r²SCAN+rVV10 single point with independent-particle optics, 2 runs (3 atoms, 392 k-points): 7 s (1 k-point for the optics, 5 empty bands) and 85 s (16 empty bands) on 4 vCPUs (AMD EPYC).", "Together these used 19 vCPU-minutes."]}}